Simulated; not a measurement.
{"formula": "Sb2O5", "space_group": "C2/c", "property": "an error bar on a formation energy", "method": {"name": "BEEF-vdW's ensemble, starting from the crystal as relaxed in r²SCAN", "program": "VASP 6.6.1", "settings": {"compare": "elements"}, "run_in": "BEEF-vdW", "as_run": ["Energies in BEEF-vdW, by VASP. Each spread is one standard deviation over its ensemble of functionals, with the structures and densities held.", "The crystal was relaxed again in BEEF-vdW, and its volume grew by 5.9%."], "by_quantity": ["formation energy: BEEF-vdW, with its ensemble's spread"], "in_general": "The crystal, its elements and competing phases are relaxed in BEEF-vdW, which has an ensemble of variants (Wellendorff et al., 2012). All variants are GGAs with the same dispersion, so their spread misses shared errors. Of our 124 nonmagnetic compounds, 65% had a measured enthalpy within one spread. BEEF-vdW's formation enthalpies averaged 0.18 eV per atom too shallow for insulators, 0.12 for carbides, nitrides and borides, and about right for intermetallics. VASP gives the energies, their parts, forces and stresses, and ASE makes the ensemble's members from the parts. Our own scripts step the structures to their minima, take differences between phases, and work out the members' spread and shares.", "caveats": ["This is the usual monoclinic Sb₂O₅. An early report has it as cubic."]}, "notes": ["Energies in BEEF-vdW, by VASP. Each spread is one standard deviation over its ensemble of functionals, with the structures and densities held.", "It wasn't set against any competing phase."], "values": {"formation_energy_in_BEEF-vdW_in_eV_per_atom": -1.182, "spread_of_the_formation_energy_over_BEEF-vdW's_ensemble_in_eV_per_atom": 0.162}, "structure": {"cell": {"a": 12.697, "b": 4.807, "c": 5.447, "beta": 103.74}, "sites": [["Sb", "8f", 0.1381, 0.241, 0.2805], ["O", "4e", 0, 0.4191, 0.25], ["O", "8f", 0.1029, 0.0848, 0.951], ["O", "8f", 0.2026, 0.4209, 0.6234]], "relaxed_in": "r²SCAN", "starting_structure": "a measured one from the Crystallography Open Database"}, "notes_on_the_results": {"notes": ["The crystal was relaxed again in BEEF-vdW, and its volume grew by 5.9%.", "Formation energy: −1.182 eV per atom, with a spread of 0.162, from rhombohedral Sb (space group R-3m) and O₂ molecules."], "on_the_method": {"uncertainty_of_the_calculation": {"formation energy": "0.16 eV per atom"}}}, "run_times": {"this_calculation": ["VASP, BEEF-vdW single point, 2 runs (14 atoms): 45 s (36 k-points, light settings) and 2.5 min (120 k-points) on 16 vCPUs (AMD EPYC).", "The learned potential PET-OMat, finite-difference Hessian to precondition DFT's relaxation (14 atoms): 17 s on 4 vCPUs (Intel Xeon).", "VASP, BEEF-vdW relaxation (14 atoms, 60 k-points, 4 steps): 4.2 min on 16 vCPUs (AMD EPYC).", "VASP, BEEF-vdW single point with its error ensemble, 3 runs: from 79 s (2 atoms, 12×12×12 k-mesh) to 4.4 min (2 atoms, 1 k-point, spin-polarised) on 16 vCPUs (AMD EPYC), summing to 8.1 min.", "Together these used 4.1 vCPU-hours."]}}